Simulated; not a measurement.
{"formula": "Rh2ZnIn", "space_group": "P4/mmm", "property": "plasma frequency and Fermi velocity", "method": {"name": "r²SCAN", "program": "The DFT code and BoltzTraP2 26.3.1", "known_error": "In our tests on 28 metals, its plasma frequencies missed the measured ones by 13% in the median and were mostly too high, most of all in the magnets Fe and FeSn, at 1.7 and 2.6 times the measured."}, "notes": ["BoltzTraP2 interpolated the bands from 315 irreducible k-points. The sums over the Fermi surface are at 300 K, without spin–orbit coupling. The plasma frequency is Drude's, unscreened. All electrons are taken to have one mean free path λ, which isn't calculated. Correlations that make electrons heavier are left out."], "values": {"plasma_frequency_eV": 5.6, "rms_fermi_velocity_1e5_m_per_s": 7.52, "resistivity_times_mean_free_path_1e-16_ohm_m2": 12.9, "lowest_plasma_frequency_eV": 5.59, "highest_plasma_frequency_eV": 5.62, "resistivity_times_mean_free_path_along_best_axis_1e-16_ohm_m2": 12.7, "resistivity_times_mean_free_path_along_worst_axis_1e-16_ohm_m2": 12.9}, "structure": {"cell": {"a": 4.368, "c": 3.129}, "sites": [["Rh", "2e", 0, 0.5, 0.5], ["Zn", "1a", 0, 0, 0], ["In", "1c", 0.5, 0.5, 0]], "relaxed_in": "r²SCAN", "starting_structure": "a calculated one from the Open Quantum Materials Database"}, "ground_state": {"method": "r²SCAN", "program": "dft", "energy_above_hull_meV_per_atom": 20, "magnetic_order": "none"}, "notes_on_the_results": {"notes": ["The plasma frequency is 5.59 eV in the ab plane and 5.62 along c, with a root mean square of 5.60. On their own k-mesh, these sums have 0.32 states per eV and atom at the Fermi level.", "The resistivity times λ is 12.9 × 10⁻¹⁶ Ω m² in the ab plane and 12.7 along c, with a harmonic mean of 12.9.", "The remaining notes are on the crystal's structure and ground state.", "The crystal lies 20 meV per atom above another structure of this formula, one from the Materials Project in space group Fm-3m."]}, "run_times": {"this_property": ["r²SCAN single point with band energies, 3 runs (4 atoms, 784 k-points): from 16 s (bands at 135 k-points) to 20 s (bands at 320 k-points) on 4 vCPUs (Intel Xeon), summing to 53 s.", "BoltzTraP2, band interpolation and Boltzmann transport, 2 runs (4 atoms, 5 bands): 10 s (315 irreducible k-points) and 13 s (135 irreducible k-points) on 4 vCPUs (AMD EPYC).", "Together these used 5.1 vCPU-minutes."]}}